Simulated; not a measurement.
{"formula": "AgCuCdSiSe4", "space_group": "I-4", "property": "point defect", "of": {"defect": "Ag on Cd's site"}, "method": {"name": "HSE06 supercell at one k-point, with the atoms held where r²SCAN left them after a search in PBEsol, and corrected for its size", "program": "VASP 6.6.1, with our DFT code for the band gap and the permittivities, and pydefect 0.10.1 for the correction"}, "notes": ["Charges from +1 to −3 were calculated, in a supercell of 48 atoms whose images lie 10.8 Å apart. There, at one mean-value k-point, away from Γ, VASP relaxed 15 defect structures with PBEsol, and then, with r²SCAN, the best at each charge that the defect held. A relaxation stops, often at its first step in the second functional, once it is predicted to gain under 4 meV more in the first or 8 meV in the second, and that gain is counted. One that runs out of steps may have up to 50 meV left. The size correction (after Kumagai and Oba) uses a static permittivity of 10.1 to 11.6 by axis.", "Where Ag has a partly filled d or f shell, its levels are less sure, since its structures and spins come from semilocal functionals, and a hybrid too can misplace such a shell.", "Only the nearest neighbours are listed, so longer bonds may be left out.", "The remaining notes are on the crystal's structure and ground state.", "r²SCAN puts Cu's and Ag's filled d levels too high, so such a compound's gap is typically 0.6 to 1.1 eV too narrow, and can close."], "caution": "Some of these results are doubtful; see the notes after them.", "values": {"host_band_gap_eV": 1.37, "stable_charges": [0, -1], "transition_levels": [{"charges": "0/-1", "above_valence_band_eV": null, "below_conduction_band_eV": null}]}, "structure": {"cell": {"a": 5.832, "c": 11.269}, "sites": [["Ag", "2a", 0, 0, 0], ["Cu", "2b", 0, 0, 0.5], ["Cd", "2c", 0, 0.5, 0.25], ["Si", "2d", 0, 0.5, 0.75], ["Se", "8g", 0.2054, 0.2622, 0.6265]], "relaxed_in": "r²SCAN", "starting_structure": "a calculated one from the Open Quantum Materials Database"}, "ground_state": {"method": "r²SCAN", "program": "our DFT code", "energy_above_hull_meV_per_atom": 12, "magnetic_order": "none"}, "notes_on_the_results": {"notes": ["VASP then ran HSE06 on three of the defect's structures and on the perfect cell, with the atoms held. Those are the states that were stable in r²SCAN or might become so, with any other spin that lay lowest in PBEsol but that neither of the two could hold, and the hybrid hasn't tested any other charge. The valence-band top is the perfect cell's highest level, moved by r²SCAN's step from its k-point to the true top, and the gap of 1.4 eV is HSE06's by our DFT code.", "A carrier is widely spread in the hybrid. In so small a cell its exchange with itself and the size correction then make its level too deep, so that isn't settled. In our tests such acceptors came out 0.15 to 0.35 eV deeper than measured.", "As the Fermi level rises through the gap, the defect's charge goes from 0 to −1. (0/−1) isn't settled, and came out 0.26 eV above the valence-band top and 1.11 eV below the conduction-band bottom. No positive state was found to be stable in the gap (though the crossing (+1/0) lies only 0.10 eV inside the valence band).", "Counting from the valence-band top, the study from r²SCAN's energies, in the same gap, has (0/−1) at 0.10 eV.", "At a charge of −1, it has 4 Se at 2.66 Å, where Cd had 4 Se at 2.69 Å. At a charge of 0, with one unpaired electron and 51% of the atoms' spin on three Cu and five Se, it has 4 Se at 2.67 Å, where Cd had 4 Se at 2.69 Å.", "At a charge of 0 a carrier has a wide orbital, which in so small a cell gains up to 0.11 eV too much by exchange with itself, so it may be bound that much less."], "on_the_method": {"known_error": "This sort of defect wasn't checked systematically, but donors' levels deeper than 0.1 eV were 0.3 eV from measured ones on average, and anion vacancies' 0.5 eV."}}, "run_times": {"this_property": ["Our DFT code, r²SCAN single point (8 atoms, 4×4×4 k-mesh): 8 s on 4 vCPUs (AMD EPYC).", "Our DFT code, HSE06 single point with band energies (8 atoms, 75 k-points, bands at 1 k-point): 58 s on 16 vCPUs (AMD EPYC).", "Our DFT code, r²SCAN single point with band energies (8 atoms, 5×5×5 k-mesh, bands at 4 k-points): 15 s on 4 vCPUs (AMD EPYC).", "Our DFT code, r²SCAN DFPT Γ-point phonons, permittivity and Born charges with their ground state (8 atoms, 200 k-points, further k-points of its own for the field's response): 75 s on 16 vCPUs (AMD EPYC).", "pydefect, finite-size charge corrections, 17 runs: 2 to 3 s each on 4 vCPUs (AMD EPYC), summing to 43 s.", "Its runs, timed or not, include those on the perfect crystal, and the semilocal search for the defect's structures."]}}